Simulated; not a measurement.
{"formula": "Fe4CoAl", "space_group": "P4/mmm", "property": "relaxed structure and formation energy", "method": {"name": "r²SCAN", "program": "dft", "known_error": "On magnetic metals in our tests, it missed measured formation enthalpies by 0.08 eV per atom and volumes by 2% on average. Its competing phases and elements may have used one too. Put on one zero, their energies agreed within 0.13 meV per atom in nine of ten, but about one magnetic run in fifty ended in another state."}, "notes": ["A learned potential took the relaxation's first steps, and DFT finished it. No distortion of lower symmetry was looked for, except any that an order of spins or orbitals brings, so the crystal may be unstable against one.", "The hull is built from a list of measured and predicted phases of these elements, in the same method. Most of those were relaxed by a learned potential and then loosely by DFT, which in a few left the potential's cell as it was.", "In our tests the cohesive energies of 22 transition metals missed by 0.4 eV per atom on average, and a compound carries its elements' errors in proportion.", "The states at the Fermi level are averaged over about 0.1 eV.", "A label such as Fe1 counts that element's sites, in the structure's order.", "The formation energy is relative to ferromagnetic bcc Fe, ferromagnetic fcc Co (lower in r²SCAN than its usual form) and fcc Al.", "Our list of phases has no other structure of this formula, so none was compared.", "r²SCAN puts the magnetic metals Cr, Fe and Co too low in energy beside many of their compounds, so one that has been made can seem unstable, most of all where that element is among its competing phases. In our tests, the formation energies of CoSb, Co₂P, Zr₂Co, HfCo₂, FeGe, FeSi and Cr₃Si lay about 0.1 to 0.2 eV per atom above measured ones, but those of Pt's alloys with Cr or Fe (CrPt₃, FePt, FePt₃ and Fe₃Pt) lay about as far below.", "r²SCAN can give a metal moments that are too large, or that the real one lacks, and can choose the wrong order."], "values": {"formation_energy_eV_per_atom": -0.131, "energy_above_hull_meV_per_atom": 74, "cohesive_energy_eV_per_atom": 4.63, "band_gap_eV": 0.0, "states_at_fermi_level_per_eV_per_atom": 0.59, "unenhanced_sommerfeld_coefficient_mJ_per_K2_per_mol_of_atoms": 1.38, "density_g_per_cm3": 7.21, "volume_Å3_per_atom": 11.88, "magnetic_order": "ferromagnetic", "kind_of_order_is_decided_in_this_method": true, "net_moment_μB_per_formula_unit": 12.05, "dimensions_of_bonding": 3, "is_polar": false, "nearest_neighbours_Å": {"Fe–Fe": 2.48, "Fe–Co": 2.49, "Fe–Al": 2.51}, "neighbours": {"Fe1": "5 Fe (4 at 2.48 and 1 at 2.81 Å), 4 Al at 2.51 Å and 1 Co at 2.70 Å", "Fe2": "5 Fe (4 at 2.48 and 1 at 2.72 Å), 4 Co at 2.49 Å and 1 Al at 2.74 Å", "Co": "10 Fe (8 at 2.49 and 2 at 2.70 Å)", "Al": "10 Fe (8 at 2.51 and 2 at 2.74 Å) and 4 Al at 2.95 Å"}, "shortest_distances_of_other_pairs_Å": {"Co–Co": 2.95}, "lowest_mixture_of_other_formulas": [{"formula": "Fe5Al", "space_group": "C2/m", "share_of_atoms": 0.611, "formation_energy_eV_per_atom": -0.138, "structure_is_by_analogy": true}, {"formula": "Co2FeAl", "space_group": "Fm-3m", "share_of_atoms": 0.259, "formation_energy_eV_per_atom": -0.393, "structure_is_from": "the Materials Project"}, {"formula": "Fe5Co2", "space_group": "R-3m", "share_of_atoms": 0.13, "formation_energy_eV_per_atom": -0.146, "structure_is_from": "Alexandria"}], "energy_above_that_mixture_meV_per_atom": 74}, "structure": {"cell": {"a": 2.947, "c": 8.205}, "sites": [["Fe", "2g", 0, 0, 0.329], ["Fe", "2h", 0.5, 0.5, 0.1655], ["Co", "1a", 0, 0, 0], ["Al", "1d", 0.5, 0.5, 0.5]], "relaxed_in": "r²SCAN", "before_relaxation": {"source": "a calculated one from the Alexandria database", "space_group": "P4/mmm", "cell": {"a": 2.898, "c": 8.403}, "sites": [["Fe", "2g", 0, 0, 0.3267], ["Fe", "2h", 0.5, 0.5, 0.1661], ["Co", "1a", 0, 0, 0], ["Al", "1d", 0.5, 0.5, 0.5]]}}, "run_times": {"relaxation_and_ground_state": ["The learned potential PET-OMat, first guess at the structure, which DFT may not use (6 atoms): 8 s on 4 vCPUs (Intel Xeon).", "r²SCAN single point, 29 runs: from 4 s (6 atoms, 588 k-points, light settings) to 48 s (12 atoms, 400 k-points, spin-polarised, light settings) on 4 vCPUs, summing to 10 min.", "r²SCAN relaxation, 5 runs (spin-polarised): from 14 s (6 atoms, 486 k-points, 7 steps) to 2.6 min (24 atoms, 126 k-points, 6 steps) on 4 vCPUs, summing to 5.9 min.", "r²SCAN single point, 6 runs (spin-polarised, light settings): from 77 s (6 atoms, 588 k-points) to 11 min (12 atoms, 392 k-points) on 4 vCPUs, summing to 24 min.", "r²SCAN single point with band energies (6 atoms, 1,152 k-points, bands at 288 k-points, spin-polarised): 28 s on 4 vCPUs (AMD EPYC 9R14).", "Together these used 2.7 vCPU-hours."]}}